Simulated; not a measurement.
{"formula": "FeCr(PO4)2", "space_group": "P2_1/m", "property": "relaxed structure and formation energy", "method": {"name": "r²SCAN+U (U = 2.5 eV on Fe and 1 eV on Cr)", "program": "dft", "known_error": "On oxides and halides with a U in our tests, it missed measured formation enthalpies by 0.03 eV per atom and volumes by 1% on average. Its competing phases and elements may have used one too. Put on one zero, their energies agreed within 0.13 meV per atom in nine of ten, but about one magnetic run in fifty ended in another state."}, "notes": ["A learned potential took the relaxation's first steps, and DFT finished it. No distortion of lower symmetry was looked for, except any that an order of spins or orbitals brings, so the crystal may be unstable against one.", "The hull is built from a list of measured and predicted phases of these elements, in the same method. Most of those were relaxed by a learned potential and then loosely by DFT, which in a few left the potential's cell as it was.", "The energies of the metals with a U, and of O₂, F₂ and Cl₂, each have a shift that is fitted to measured formation enthalpies.", "A label such as P1 counts that element's sites, in the structure's order.", "The formation energy is relative to Fe's fitted energy, Cr's fitted energy, black P (measured enthalpies usually start from red P or else from white P, which lies higher) and O₂'s fitted energy.", "Its gap is called direct or indirect in the zone of the magnetic cell, which is twice as large as the crystal's primitive cell and folds its bands.", "In our tests on oxides, the gap in r²SCAN with a U missed measured ones by 0.5 eV on average, and was about as often too wide as too narrow.", "r²SCAN+U can choose the wrong magnetic order, or give one to a crystal that really has none."], "structure": {"cell": {"a": 4.747, "b": 5.708, "c": 9.792, "beta": 91.22}, "sites": [["Fe", "2e", 0.0502, 0.25, 0.2302], ["Cr", "2e", 0.4532, 0.25, 0.727], ["P", "2e", 0.6109, 0.25, 0.4128], ["P", "2e", 0.8973, 0.25, 0.9066], ["O", "2e", 0.2098, 0.25, 0.8826], ["O", "2e", 0.2956, 0.25, 0.3874], ["O", "2e", 0.6808, 0.25, 0.564], ["O", "2e", 0.8398, 0.25, 0.0578], ["O", "4f", 0.2598, 0.5431, 0.1695], ["O", "4f", 0.2448, 0.5404, 0.6631]], "relaxed_in": "r²SCAN+U (U = 2.5 eV on Fe and 1 eV on Cr)", "before_relaxation": {"source": "a calculated one from the Materials Project", "space_group": "P2_1/m", "cell": {"a": 4.837, "b": 5.848, "c": 9.965, "beta": 91.01}, "sites": [["Fe", "2e", 0.0314, 0.25, 0.2293], ["Cr", "2e", 0.4717, 0.25, 0.7279], ["P", "2e", 0.5904, 0.25, 0.4077], ["P", "2e", 0.9197, 0.25, 0.9045], ["O", "2e", 0.2312, 0.25, 0.8864], ["O", "2e", 0.2772, 0.25, 0.3847], ["O", "2e", 0.6698, 0.25, 0.5562], ["O", "2e", 0.8481, 0.25, 0.0532], ["O", "4f", 0.2327, 0.5466, 0.1727], ["O", "4f", 0.266, 0.545, 0.669]]}}, "values": {"formation_energy_eV_per_atom": -2.316, "energy_above_hull_meV_per_atom": 17, "band_gap_eV": 2.17, "gap_is_direct": false, "least_direct_gap_eV": 2.18, "density_g_per_cm3": 3.73, "volume_Å3_per_atom": 11.05, "magnetic_order": "antiferromagnetic", "kind_of_order_is_decided_in_this_method": true, "net_moment_μB_per_formula_unit": 0.0, "dimensions_of_bonding": 3, "is_polar": false, "nearest_neighbours_Å": {"P–O": 1.51, "Fe–O": 1.91, "Cr–O": 1.93}, "neighbours": {"Fe": "6 O at 1.91 to 2.13 Å [FeO₆ octahedron, uneven bonds, angles 68 to 110°]", "Cr": "6 O at 1.93 to 2.05 Å [CrO₆ octahedron, angles 70 to 110°]", "P1 and P2": "4 O at 1.51 to 1.58 Å", "O1 and O3": "1 P at 1.51 Å and 1 Cr at 1.93 to 1.95 Å (P–O–Cr 134 to 137°)", "O2 and O4": "1 P at 1.51 Å and 1 Fe at 1.91 to 1.94 Å (P–O–Fe 136 to 139°)", "O5 and O6": "1 P at 1.57 to 1.58 Å, 1 Fe at 2.04 to 2.13 Å and 1 Cr at 2.02 to 2.05 Å"}, "shortest_distances_of_other_pairs_Å": {"Fe–Cr": 3.72}, "lowest_mixture_of_other_formulas": [{"formula": "CrPO4", "space_group": "Imma", "share_of_atoms": 0.5, "formation_energy_eV_per_atom": -2.47, "structure_is_from": "the Materials Project"}, {"formula": "FePO4", "space_group": "P-1", "share_of_atoms": 0.5, "formation_energy_eV_per_atom": -2.197, "structure_is_from": "the Materials Project"}], "energy_above_that_mixture_meV_per_atom": 17}, "notes_on_the_results": {"notes": ["Through its 6 O, Fe shares an edge with 1 P, and corners with 4 Cr and 4 P. Through its 6 O, Cr shares an edge with 1 P, and corners with 4 Fe and 4 P. Through its 4 O, P1 shares an edge with 1 Fe, and corners with 1 Fe and 3 Cr. Through its 4 O, P2 shares an edge with 1 Cr, and corners with 3 Fe and 1 Cr.", "The FePO₄ in the mixture lies 17 meV per atom below a measured form, which is in space group P3_121 (COD 1518115).", "No other structure of this formula was found to lie lower.", "Occupations of the d shells' natural orbitals, out of 1 for each spin, with U = 1 eV on Cr and 2.5 eV on Fe: Fe, majority 1.00 × 3, 0.99 × 2 and minority 0.23, 0.21, 0.10 × 2, 0.09; Cr, majority 0.98 × 2, 0.97, 0.28, 0.26 and minority 0.23, 0.21, 0.09, 0.08 × 2."]}, "run_times": {"relaxation_and_ground_state": ["The learned potential PET-OMat, first guess at the structure, which DFT may not use (24 atoms): 11 s on 4 vCPUs (Intel Xeon).", "r²SCAN+U single point, 12 runs (spin-polarised): from 8 s (48 atoms, 12 k-points, light settings) to 28 s (48 atoms, 84 k-points) on 16 vCPUs, summing to 2.4 min.", "r²SCAN+U single point, 23 runs (light settings): from 10 s (24 atoms, 24 k-points, spin-polarised) to 53 s (48 atoms, 12 k-points, spin-polarised) on 4 vCPUs, summing to 9.4 min.", "r²SCAN+U single point (24 atoms, 144 k-points, spin-polarised): 4 s on one H100 GPU.", "r²SCAN+U relaxation, 2 runs (spin-polarised): 17 s (48 atoms, 16 k-points, 5 steps) and 20 s (24 atoms, 36 k-points, 6 steps) on 16 vCPUs (AMD EPYC).", "r²SCAN+U relaxation (24 atoms, 36 k-points, spin-polarised, 6 steps): 5 s on one H100 GPU.", "r²SCAN+U single point with band energies, 2 runs (48 atoms, 84 k-points, spin-polarised): 81 s (bands at 51 k-points) and 2.4 min (bands at 42 k-points) on 16 vCPUs (AMD EPYC).", "Together these used 2.4 vCPU-hours and 8 s of an H100."]}}